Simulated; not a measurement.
{"formula": "NbNi5Pt6", "space_group": "Cmmm", "property": "Bader charges", "method": {"name": "r²SCAN, with Bader's analysis of the density", "program": "our DFT code", "known_error": "In our tests on over 100 crystals, our DFT code's and VASP's mean charges of an element differed by 0.01 e in the median, and by about 0.3 e at most, in perchlorates, where our DFT code's match a calculation with all the electrons."}, "notes": ["Sites are numbered by element in the order of the structure's list, and are given only where an element's atoms differ by 0.05 e or more.", "A Bader charge is not an oxidation state: in a salt it's usually smaller, and in an alloy it also counts how the atoms share the space.", "Our own script averages the atoms' charges, and gives any maximum of the density on a bond between two like atoms of a non-metal or metalloid to those atoms.", "Electrons between the atoms, as in an electride, count as an atom's unless the density has a maximum there.", "The values leave out spin–orbit coupling.", "The remaining notes are on the crystal's structure and ground state.", "r²SCAN can give a metal moments that are too large, or that the real one lacks, and can choose the wrong order."], "structure": {"cell": {"a": 3.849, "b": 11.504, "c": 7.374}, "sites": [["Nb", "2a", 0, 0, 0], ["Ni", "2d", 0, 0, 0.5], ["Ni", "4i", 0, 0.3331, 0], ["Ni", "4j", 0, 0.3399, 0.5], ["Pt", "4l", 0, 0.5, 0.2503], ["Pt", "8n", 0, 0.1687, 0.2551]], "relaxed_in": "r²SCAN", "starting_structure": "a calculated one from the Alexandria database"}, "values": {"mean_charges_e": {"Nb": 1.68, "Ni": 0.32, "Pt": -0.55}, "charges_of_unlike_sites_e": {"Ni1": 0.39, "Ni2": 0.24, "Ni3": 0.38, "Pt1": -0.6, "Pt2": -0.52}, "mean_basin_volumes_Å3": {"Nb": 11.2, "Ni": 10.3, "Pt": 16.7}}, "ground_state": {"method": "r²SCAN", "program": "our DFT code", "energy_above_hull_meV_per_atom": 13, "magnetic_order": "ferromagnetic"}, "run_times": {"this_property": ["Our DFT code, r²SCAN single point with Bader charges (12 atoms, 540 k-points, spin-polarised): 70 s on 16 vCPUs (AMD EPYC)."]}}